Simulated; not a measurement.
{"formula": "Ba4Ru3O10", "space_group": "Cmce", "property": "the elastic constants, and the bulk, shear and Young's moduli, in a hybrid", "method": {"name": "small strains in a hybrid, starting from the crystal as relaxed in r²SCANh", "program": "dft", "run_in": "r²SCANh", "as_run": ["The DFT code strained the relaxed crystal in r²SCANh. Its stresses aren't corrected for its coarse k-mesh, since we make no such correction for a magnetic insulator."], "in_general": "The crystal is strained slightly along each independent direction, in the hybrid that relaxed it and its own magnetic order. Each cell's atoms are relaxed on a coarse k-mesh, and r²SCAN's change of stress on a fine one corrects for that, except in a magnetic or correlated insulator, or where a strain nearly closes r²SCAN's gap. The moduli are Hill's means at 0 K. The DFT code relaxes the crystal and each strained cell's atoms, and gives the stresses. Our own scripts combine them and fit the constants."}, "notes": ["The DFT code strained the relaxed crystal in r²SCANh. Its stresses aren't corrected for its coarse k-mesh, since we make no such correction for a magnetic insulator."], "values": {"bulk_modulus_in_GPa": 111, "shear_modulus_in_GPa": 51, "Young's_modulus_in_GPa": 133}, "structure": {"cell": {"a": 5.772, "b": 13.247, "c": 13.054}, "sites": [["Ba", "8f", 0, 0.0355, 0.3624], ["Ba", "8f", 0, 0.2383, 0.1107], ["Ru", "4a", 0, 0, 0], ["Ru", "8f", 0, 0.1233, 0.8515], ["O", "8e", 0.25, 0.3786, 0.25], ["O", "8f", 0, 0.0337, 0.1538], ["O", "8f", 0, 0.2335, 0.354], ["O", "16g", 0.2305, 0.1119, 0.963]], "relaxed_in": "r²SCANh", "starting_structure": "a calculated one from the Materials Project"}, "notes_on_the_results": {"notes": ["Elastic constants in GPa (atoms relaxed under strains of about 1%, x along a and y in the plane of a and b): C₁₁ = 192, C₁₂ = 78.1, C₁₃ = 69.7, C₂₂ = 192, C₂₃ = 79.2, C₃₃ = 166, C₄₄ = 53.5, C₅₅ = 48.3, C₆₆ = 47.1.", "A polycrystal, by Hill's mean: bulk modulus 111 GPa, shear modulus 51.2 GPa, Young's modulus 133 GPa, Poisson's ratio 0.30."]}, "run_times": {"this_calculation": ["r²SCANh relaxation in a fixed cell for the elastic constants, 7 runs (34 atoms, 12 k-points, spin-polarised): from 1.9 min (7 steps) to 4.8 min (4 steps) on 16 vCPUs, summing to 21 min."]}}